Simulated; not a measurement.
{"formula": "HfNi4Rh", "space_group": "F-43m", "property": "orbital make-up of the electronic states", "method": {"name": "r²SCAN, with Löwdin's projections of the states", "program": "our DFT code", "known_error": "In our tests on 61 crystals, our DFT code and VASP agreed within 0.05 eV on a centre and 1 point on a share nine times in ten, but another choice of orbitals often changes a share by 10 to 60% of itself, and typically moves a centre by 0.1 eV, or by 0.3 for an early metal's d and 0.7 for a metal's p."}, "notes": ["Our DFT code projects the states on free atoms' orbitals, made orthogonal by Löwdin's method, and our own script averages over energy, so counts and shares are approximate.", "A shell's centre is the mean energy of the middle 80% of its filled states, over all its element's atoms, and its marks are the means around their 10% and 90% points. Its count includes its share of the bonds, so a formally empty shell has one too.", "Energies are from the Fermi level, and states are counted down to −12 eV, or −17 for Hf 5d. A shell may have gaps between its marks, so its centre is a mean and needn't be a level. Weight in a distant band can pull a mark far out, and the centre too.", "Densities of states are of both spins, and are converged to about 5%, except beside narrow peaks and in dips. Those at the Fermi level are averaged over about 0.1 eV, so beside a steep edge they take in its tail.", "The rest of the states lies in shells that aren't named, such as most elements' outer s, or in no orbital, as between the atoms. Most metals' empty p shells aren't projected on, so their neighbours' counts and shares take in part of that weight.", "These states are calculated without spin–orbit coupling, which would split Hf 5d.", "The remaining notes are on the crystal's structure and ground state.", "The magnetic orders were compared without spin–orbit coupling, which is strong on Rh, and can change which is lowest."], "caution": "The crystal's structure or ground state is in some doubt; see the notes after the results.", "values": {"filled_shells": {"Hf 5d": {"electrons_per_atom": 3.1, "centre_eV": -2.8, "lower_mark_eV": -5.1, "upper_mark_eV": -0.6}, "Ni 3d": {"electrons_per_atom": 8.8, "centre_eV": -2.05, "lower_mark_eV": -3.9, "upper_mark_eV": -0.5}, "Rh 4d": {"electrons_per_atom": 8.4, "centre_eV": -2.42, "lower_mark_eV": -4.5, "upper_mark_eV": -0.5}}, "states_at_the_fermi_level_per_eV_per_atom": 0.83, "mean_states_per_eV_per_atom_in_ranges_from_the_fermi_level": {"−1.5 to 0 eV": 2.0, "−0.3 to 0 eV": 1.19, "0 to 0.3 eV": 0.64, "0 to 1.5 eV": 0.57}, "shares_at_the_fermi_level_percent": {"Ni 3d": 63, "Rh 4d": 17, "Hf 5d": 9, "the rest": 11}, "states_at_the_fermi_level_per_eV_per_atom_of_its_element": {"Hf 5d": 0.43, "Ni 3d": 0.78, "Rh 4d": 0.87}}, "structure": {"cell": {"a": 6.685}, "sites": [["Hf", "4a", 0, 0, 0], ["Ni", "16e", 0.6236, 0.6236, 0.6236], ["Rh", "4c", 0.25, 0.25, 0.25]], "relaxed_in": "r²SCAN", "starting_structure": "a calculated one from the Alexandria database"}, "ground_state": {"method": "r²SCAN", "program": "our DFT code", "energy_above_hull_meV_per_atom": 11, "magnetic_order": "ferromagnetic"}, "notes_on_the_results": {"notes": ["Within 1.5 eV of the Fermi level the density of states, per eV and atom and averaged over about 0.1 eV, is highest (2.60) at −1.15 eV. It stays above half of that from −1.63 to −0.23 eV, which reaches beyond those 1.5 eV. Within 1.5 eV of the Fermi level it is lowest (0.41) at +1.20 eV.", "The remaining notes are on the crystal's structure and ground state.", "DFT often gives a metal weak moments that the real one lacks, so this one's may not be real."]}, "run_times": {"this_property": ["Our DFT code, r²SCAN single point with density of states (6 atoms, 9×9×9 k-mesh, 17×17×17 k-mesh for the density of states, spin-polarised): 1.7 min on 4 vCPUs (Intel Xeon)."]}}